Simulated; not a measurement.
{"material": "amorphous SiO₂/largely crystalline HfO₂ with an oxide layer of 75% Pm and 25% Mg", "family": "dipole layers between amorphous silica and largely crystalline hafnia", "design": {"dopant": "Pm", "codopant": "Mg", "share": 25}, "added_cations_1e14_per_cm2": {"Mg": 1.81, "Pm": 5.44}, "method": "Learned potentials made this structure. NEP89 quenched the two films, and PET-MAD relaxed them, and then, with every mass set to 25 u, melted the middle of the stack at 5000 K, held it at 3200 K for 4.5 ps, cooled it to 1400 K in 9 ps and then to 100 K, and relaxed it. r²SCAN in our DFT code at 500 eV (PAW, Γ point, dipole correction) then relaxed it for up to 12 steps, towards 0.12 eV/Å. Atoms tagged 0 stayed where the potentials put them, and those tagged 2 moved as one body. The undoped stacks' and crystalline oxides' values were calculated beforehand in our DFT code, with the same PAW files. A threshold shift is the vacuum step of a blank, which is the same stack with a layer of HfO₂, less this stack's. The learned potential is poor for open 4f shells, so it melted La in place of Pm, and only the DFT relaxation tells the two apart. There Pm is trivalent, with its 4f electrons held in the core, so their levels are left out of the gap.", "check_against_measurements": "This method missed its check: for six elements, differences between mean shifts were 0.32 V off, where 0.25 was allowed and predicting no change gives 0.44. That supports a large change's direction, and not its size. The other quantities are unchecked. No measured shift was compared for Pm.", "limits": "There is no silicon channel, gate metal or fixed charge, and the layer was put at the interface by hand. The potentials have no explicit long-range electrostatics. PET-MAD's energies favour large dipoles more than r²SCAN's do, so it probably exaggerates differences between layers. The slab's free faces can set its gap. The melt's height is fixed by an assumed volume for each oxide, which the added thickness mostly repeats.", "note": "This is one small glass. Its step scatters from glass to glass by 0.6 to 1.2 V, depending on the layer, so only the mean of many is a prediction. A state's shares are as our DFT code divides it among the atoms, and another division would give other shares.", "caution": "Some of these results are doubtful; see the notes after them.", "zero_of_the_shifts": "The blank only adds HfO₂ to HfO₂, which should shift nothing, yet its vacuum step lies 0.26 ± 0.05 V from that of the stack with no layer, for an unknown cause. So the zero of these shifts is unsure by about that much, and those from the blank were mostly more negative than the measured ones.", "threshold_shift_of_all_cells_V": {"mean": -0.619, "standard_error": 0.078, "cells": 128, "mean_from_the_stack_with_no_layer": -0.355}, "r2SCAN": {"vacuum_step_hafnia_less_silica_eV": -0.878, "slab_gap_eV": 4.012, "highest_filled_state_shares": {"Si": 0.0, "O": 0.95, "Hf": 0.03, "Pm": 0.01, "Mg": 0.0}, "lowest_empty_state_shares": {"Si": 0.07, "O": 0.54, "Hf": 0.12, "Pm": 0.22, "Mg": 0.05}, "threshold_shift_V": -0.738, "largest_force_left_eV_per_angstrom": 0.108, "dopants": {"Mg": {"effective_coordination_number": 4.06, "oxygen_bond_angstrom": 2.018, "share_of_its_oxygens_on_Si": 0.56, "share_of_its_oxygens_on_Hf": 0.44}, "Pm": {"effective_coordination_number": 5.48, "oxygen_bond_angstrom": 2.4, "share_of_its_oxygens_on_Si": 0.38, "share_of_its_oxygens_on_Hf": 0.62}}, "Si_O_Si_bridges": 44, "oxygens_on_one_Si": 8, "O_O_bonds": 0}, "structure_from_the_learned_potentials": {"cell_angstrom": [10.5, 10.5, 29.0], "elements": "Si O Si O O O O O O Si O O O O Si Si O Si O Si O O O O Si O Si Si O O Si O O Si Si Si O O O Si O Si O O O Si Si Si Si O O O O O O O O O O O Si Si O O Si O O Si O O O O Hf O O O O O O O O O O O Hf Hf Hf O Hf O O O O O Hf Hf O O Hf O Hf O O O Hf O O O O Hf Hf O O Hf O O O O Hf Hf O O Hf Hf O O Hf O O Hf O O O Hf Hf O O O Hf O Hf O Hf O O Pm Pm Pm O Mg O O O O O O O Pm O Mg Pm O Pm", "tags": "1110101011001010111000011000011000001001101011011110011011100010000111001111212221121112122211122121222212112221222121112112111221111221122122221111111111111111111", "positions_angstrom": [[3.94, 8.998, 11.747], [0.028, 9.895, 12.588], [1.278, 8.808, 12.832], [9.895, 1.526, 6.163], [6.458, 2.506, 12.238], [2.95, 8.216, 5.441], [2.69, 9.649, 12.603], [3.954, 6.67, 8.866], [8.704, 3.96, 12.516], [10.399, 0.88, 11.894], [7.539, 0.433, 5.394], [5.524, 9.154, 5.366], [1.34, 7.555, 11.77], [8.316, 4.594, 7.806], [6.526, 9.297, 10.828], [4.426, 3.384, 8.689], [1.891, 4.357, 12.393], [7.245, 4.486, 9.068], [1.997, 2.577, 10.379], [0.412, 2.685, 6.706], [1.203, 8.597, 7.352], [1.874, 0.763, 8.33], [1.94, 2.366, 6.29], [7.067, 5.664, 10.096], [9.093, 5.604, 12.621], [10.326, 4.081, 6.141], [7.068, 9.426, 5.836], [8.041, 10.284, 8.436], [0.317, 2.795, 8.335], [5.837, 8.21, 9.809], [2.14, 2.847, 11.985], [9.375, 7.399, 7.386], [2.1, 6.208, 6.935], [9.219, 7.242, 5.769], [4.06, 9.236, 6.095], [2.875, 1.327, 7.14], [0.125, 0.853, 10.299], [3.12, 4.274, 8.36], [8.546, 5.795, 5.444], [7.978, 2.828, 11.591], [5.235, 10.048, 11.588], [1.636, 7.568, 6.162], [7.336, 8.671, 12.026], [5.764, 4.244, 8.335], [7.816, 3.183, 10.037], [4.964, 3.208, 11.835], [8.265, 1.59, 6.271], [4.365, 8.201, 9.08], [0.524, 6.834, 10.544], [4.69, 3.042, 10.256], [7.478, 10.27, 9.939], [0.289, 7.352, 5.236], [3.415, 0.221, 6.096], [9.847, 5.966, 11.217], [3.396, 8.883, 10.192], [9.588, 9.929, 8.1], [5.102, 4.703, 12.443], [3.665, 2.426, 12.492], [8.845, 1.447, 12.054], [7.849, 1.303, 7.85], [10.303, 8.498, 8.15], [2.657, 5.803, 8.41], [1.504, 5.998, 9.56], [7.112, 9.356, 7.468], [8.732, 4.411, 6.262], [4.313, 8.902, 7.647], [8.168, 8.371, 5.234], [1.069, 1.761, 9.334], [4.431, 7.588, 12.374], [10.416, 8.063, 9.69], [4.19, 2.051, 7.786], [7.878, 3.098, 5.77], [4.363, 9.946, 18.509], [4.227, 5.802, 20.18], [1.067, 8.232, 19.107], [2.436, 0.435, 18.115], [0.725, 4.266, 23.764], [2.238, 4.68, 15.755], [4.226, 4.267, 23.765], [0.726, 9.516, 23.765], [9.478, 1.857, 21.755], [6.269, 8.734, 18.496], [3.99, 9.386, 16.649], [7.726, 9.515, 23.764], [5.934, 1.789, 16.158], [4.04, 4.53, 16.914], [5.744, 7.003, 19.583], [4.227, 9.515, 23.765], [2.483, 6.756, 19.573], [5.977, 9.833, 21.945], [5.974, 1.86, 21.755], [9.477, 9.832, 21.944], [8.231, 3.578, 19.169], [7.935, 0.597, 20.092], [9.725, 7.092, 19.516], [2.475, 8.365, 23.336], [4.223, 7.075, 23.702], [9.991, 5.958, 13.905], [9.477, 3.116, 23.337], [4.048, 0.694, 20.087], [4.227, 5.7, 22.235], [7.728, 4.266, 23.765], [7.729, 7.074, 23.705], [4.228, 1.826, 23.712], [0.863, 4.113, 17.185], [2.476, 4.584, 21.946], [0.597, 9.817, 16.365], [7.591, 6.167, 12.939], [9.477, 4.58, 21.942], [5.977, 3.115, 23.338], [9.477, 8.364, 23.336], [4.192, 2.713, 15.84], [0.726, 7.074, 23.709], [4.228, 0.453, 22.239], [2.47, 7.111, 21.751], [3.398, 3.192, 18.371], [0.727, 1.825, 23.711], [0.66, 0.721, 20.047], [7.875, 4.931, 17.702], [0.518, 9.993, 18.289], [2.478, 1.863, 21.757], [3.973, 8.216, 19.418], [9.452, 2.184, 19.68], [2.476, 3.117, 23.34], [2.477, 5.622, 17.972], [7.782, 9.023, 15.592], [2.482, 1.943, 19.564], [5.978, 4.583, 21.947], [5.977, 7.108, 21.753], [7.711, 10.225, 18.41], [7.752, 6.316, 19.671], [0.688, 3.119, 19.027], [9.326, 0.974, 17.928], [7.728, 0.45, 22.238], [0.726, 5.702, 22.235], [9.183, 8.841, 18.534], [5.574, 6.005, 17.875], [7.726, 1.824, 23.707], [0.728, 0.452, 22.238], [4.732, 5.763, 15.254], [7.729, 5.699, 22.236], [9.48, 7.108, 21.753], [5.976, 8.365, 23.335], [2.478, 9.836, 21.948], [0.71, 5.882, 20.167], [5.774, 7.807, 16.091], [6.709, 4.616, 14.432], [2.528, 0.646, 15.648], [7.623, 6.194, 16.007], [6.136, 6.479, 11.585], [1.279, 8.116, 14.264], [0.948, 2.293, 16.296], [6.398, 3.783, 16.755], [7.764, 1.784, 15.24], [5.422, 0.4, 14.824], [9.795, 6.108, 17.787], [5.99, 0.705, 17.822], [7.285, 10.415, 13.726], [1.015, 1.81, 12.647], [9.478, 2.021, 16.193], [2.702, 5.903, 13.774], [9.38, 3.922, 16.664], [9.654, 7.548, 15.642]]}, "structure_after_r2SCAN": {"cell_angstrom": [10.5, 10.5, 29.0], "elements": "Si O Si O O O O O O Si O O O O Si Si O Si O Si O O O O Si O Si Si O O Si O O Si Si Si O O O Si O Si O O O Si Si Si Si O O O O O O O O O O O Si Si O O Si O O Si O O O O Hf O O O O O O O O O O O Hf Hf Hf O Hf O O O O O Hf Hf O O Hf O Hf O O O Hf O O O O Hf Hf O O Hf O O O O Hf Hf O O Hf Hf O O Hf O O Hf O O O Hf Hf O O O Hf O Hf O Hf O O Pm Pm Pm O Mg O O O O O O O Pm O Mg Pm O Pm", "tags": "1110101011001010111000011000011000001001101011011110011011100010000111001111212221121112122211122121222212112221222121112112111221111221122122221111111111111111111", "positions_angstrom": [[3.894, 9.059, 11.698], [0.002, 9.877, 12.519], [1.244, 8.8, 12.79], [9.895, 1.526, 6.163], [6.403, 2.507, 12.216], [2.95, 8.216, 5.441], [2.648, 9.682, 12.59], [3.954, 6.67, 8.866], [8.591, 4.036, 12.485], [10.35, 0.875, 11.863], [7.539, 0.433, 5.394], [5.524, 9.154, 5.366], [1.359, 7.563, 11.696], [8.316, 4.594, 7.806], [6.513, 9.345, 10.857], [4.426, 3.384, 8.689], [1.816, 4.394, 12.246], [7.244, 4.488, 9.045], [1.993, 2.538, 10.352], [0.412, 2.685, 6.706], [1.203, 8.597, 7.352], [1.874, 0.763, 8.33], [1.94, 2.366, 6.29], [7.073, 5.712, 10.003], [8.964, 5.697, 12.479], [10.326, 4.081, 6.141], [7.068, 9.426, 5.836], [8.041, 10.284, 8.436], [0.317, 2.795, 8.335], [5.813, 8.21, 9.873], [2.076, 2.875, 11.942], [9.375, 7.399, 7.386], [2.1, 6.208, 6.935], [9.219, 7.242, 5.769], [4.06, 9.236, 6.095], [2.875, 1.327, 7.14], [0.062, 0.865, 10.268], [3.12, 4.274, 8.36], [8.546, 5.795, 5.444], [7.923, 2.86, 11.586], [5.187, 10.104, 11.56], [1.636, 7.568, 6.162], [7.357, 8.896, 12.107], [5.764, 4.244, 8.335], [7.783, 3.191, 10.027], [4.898, 3.178, 11.795], [8.265, 1.59, 6.271], [4.357, 8.21, 9.08], [0.51, 6.832, 10.501], [4.674, 2.96, 10.225], [7.446, 10.283, 9.921], [0.289, 7.352, 5.236], [3.415, 0.221, 6.096], [9.808, 5.962, 11.108], [3.366, 8.936, 10.142], [9.588, 9.929, 8.1], [5.022, 4.717, 12.267], [3.59, 2.431, 12.47], [8.806, 1.485, 12.053], [7.849, 1.303, 7.85], [10.303, 8.498, 8.15], [2.657, 5.803, 8.41], [1.493, 5.998, 9.529], [7.112, 9.356, 7.468], [8.732, 4.411, 6.262], [4.313, 8.902, 7.647], [8.168, 8.371, 5.234], [1.049, 1.745, 9.322], [4.371, 7.632, 12.288], [10.412, 8.086, 9.686], [4.19, 2.051, 7.786], [7.878, 3.098, 5.77], [4.357, 10.075, 18.024], [4.18, 5.925, 19.644], [1.051, 8.398, 18.556], [2.46, 0.596, 17.548], [0.677, 4.37, 23.213], [2.253, 4.858, 15.316], [4.178, 4.37, 23.213], [0.678, 9.619, 23.214], [9.43, 1.961, 21.204], [6.239, 8.847, 17.983], [3.969, 9.428, 16.191], [7.678, 9.618, 23.213], [5.898, 2.081, 15.875], [3.97, 4.792, 16.51], [5.69, 7.159, 19.072], [4.179, 9.618, 23.213], [2.453, 6.953, 19.073], [5.929, 9.936, 21.394], [5.926, 1.963, 21.204], [9.429, 9.935, 21.393], [8.185, 3.654, 18.73], [7.955, 0.598, 19.458], [9.724, 7.28, 19.0], [2.427, 8.468, 22.784], [4.175, 7.178, 23.151], [9.809, 6.116, 13.761], [9.429, 3.219, 22.786], [3.987, 0.832, 19.566], [4.179, 5.804, 21.683], [7.68, 4.369, 23.214], [7.681, 7.177, 23.154], [4.18, 1.929, 23.16], [0.921, 4.207, 16.761], [2.428, 4.688, 21.395], [0.642, 10.052, 15.751], [7.455, 6.273, 12.679], [9.429, 4.683, 21.391], [5.929, 3.218, 22.787], [9.429, 8.468, 22.784], [4.22, 3.008, 15.404], [0.678, 7.177, 23.157], [4.18, 0.556, 21.688], [2.422, 7.214, 21.2], [3.238, 3.368, 17.843], [0.679, 1.928, 23.159], [0.642, 0.796, 19.489], [8.016, 5.033, 17.281], [0.538, 10.156, 17.668], [2.43, 1.966, 21.205], [3.966, 8.4, 19.03], [9.365, 2.186, 19.135], [2.428, 3.22, 22.788], [2.376, 5.785, 17.511], [7.664, 9.419, 15.519], [2.408, 2.064, 19.046], [5.93, 4.686, 21.395], [5.929, 7.212, 21.202], [7.711, 10.26, 17.636], [7.732, 6.441, 19.071], [0.624, 3.199, 18.564], [9.356, 1.068, 17.334], [7.68, 0.554, 21.686], [0.678, 5.805, 21.684], [9.221, 8.917, 17.846], [5.265, 6.326, 17.341], [7.678, 1.927, 23.156], [0.68, 0.556, 21.687], [4.698, 5.971, 14.808], [7.681, 5.803, 21.684], [9.432, 7.211, 21.202], [5.928, 8.469, 22.783], [2.43, 9.94, 21.396], [0.675, 6.047, 19.631], [5.691, 7.909, 15.717], [6.585, 4.828, 14.194], [2.666, 0.86, 15.179], [7.574, 6.41, 15.681], [5.961, 6.43, 11.382], [1.261, 7.996, 14.153], [1.039, 2.449, 15.798], [6.386, 4.048, 16.431], [7.693, 1.999, 14.925], [5.23, 0.704, 14.566], [9.84, 6.266, 17.276], [5.936, 0.853, 17.41], [7.106, 10.67, 13.6], [0.97, 1.809, 12.615], [9.563, 2.153, 15.659], [2.715, 6.021, 13.475], [9.422, 4.013, 16.25], [9.562, 7.705, 15.384]]}, "notes_on_the_results": {"known_limit": "Where our DFT code holds a lanthanide's 4f shell in the core, it uses pslibrary's PAW files with an added f projector. That projector was set by agreement with VASP, so a repeat in VASP isn't wholly independent. "}, "run_times": ["melt and quench of 2 cells with the learned potential PET-MAD, 64 runs (163 atoms): 2,687 to 6,973 s each on 4 vCPUs (AMD EPYC, Intel Xeon).", "r²SCAN relaxation in our DFT code, 128 runs (163 atoms): 160 to 1,145 s each on 16 vCPUs (AMD EPYC, Intel Xeon).", "HSE06 single point in our DFT code, 4 runs (163 atoms): 549 to 961 s each on 16 vCPUs (AMD EPYC, Intel Xeon)."]}